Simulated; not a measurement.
{"formula": "NiPt7Cu4", "space_group": "P-3m1", "property": "magnetic ground state among collinear orders", "method": {"name": "r²SCAN", "program": "dft", "known_error": "On metals of V to Ni other than oxides and halides in our tests, it told rightly whether a magnet has a net moment or is an antiferromagnet in 82 of 96, made strong magnets' net moments 14% too large on average, and gave moments to 13 of 22 that have no magnetic order. Its competing phases and elements may have used any of our builds. Put on one zero, their energies agreed within 0.13 meV per atom in nine of ten, but about one magnetic run in fifty ended in another state."}, "notes": ["The moments are spins alone, and a site's is that within a sphere whose radius is about 0.4 of its atom's shortest bond.", "A label such as Pt2 counts that element's sites, in the structure's order.", "The values with spin–orbit coupling rest on a further run, with no atom moved and the spins started along c. All the others leave it out.", "Moments that are too large can reverse the polarisation's sign, as they do in iron.", "In our tests r²SCAN made most magnetic metals' net moments too large, a few by over half. A weak moment can be several times too large, and even a large one may not be real."], "caution": "Some of these results are doubtful; see the notes after them.", "structure": {"cell": {"a": 2.721, "c": 25.979}, "sites": [["Ni", "1a", 0, 0, 0], ["Pt", "1b", 0, 0, 0.5], ["Pt", "2c", 0, 0, 0.2432], ["Pt", "2d", "1/3", "2/3", 0.0799], ["Pt", "2d", "1/3", "2/3", 0.3369], ["Cu", "2d", "1/3", "2/3", 0.5819], ["Cu", "2d", "1/3", "2/3", 0.8376]], "relaxed_in": "r²SCAN", "starting_structure": "a calculated one from the Alexandria database"}, "values": {"magnetic_order": "ferromagnetic", "kind_of_order_is_decided_in_this_method": false, "net_moment_μB_per_formula_unit": 1.67, "magnetisation_T": 0.12, "site_moments_μB": {"Ni": 1.09, "Pt2": 0.05, "Pt3": 0.21, "Cu2": 0.05}, "spin_polarisation_at_fermi_level_percent": -7, "with_spin_orbit": {"sizes_of_spin_moments_μB": {"Ni": 1.05, "Pt": {"from": 0.0, "to": 0.16}}, "net_spin_moment_μB_per_formula_unit": 1.46}, "without_it_on_the_same_k_points": {"sizes_of_spin_moments_μB": {"Ni": 1.09, "Pt": {"from": 0.0, "to": 0.19}}, "net_spin_moment_μB_per_formula_unit": 1.6}, "list_of_orders": [{"order": "spins opposed in none of the Ni–Ni pairs at 2.72 Å, none at 4.72 Å and all at 25.92 Å", "energy_meV_per_magnetic_atom": -1.7}, {"order": "parallel spins", "energy_meV_per_magnetic_atom": 0}, {"order": "spins opposed in 1/3 of the Ni–Ni pairs at 2.72 Å, 2/3 at 4.72 Å and none at 25.92 Å", "energy_meV_per_magnetic_atom": 49}, {"order": "spins opposed in 2/3 of the Ni–Ni pairs at 2.72 Å, 2/3 at 4.72 Å and none at 25.92 Å", "energy_meV_per_magnetic_atom": 63}]}, "ground_state": {"method": "r²SCAN", "program": "dft", "energy_above_hull_meV_per_atom": 23}, "notes_on_the_results": {"notes": ["By their coarse meshes of k-points, the list's energies can be several meV off.", "The polarisation is averaged over about 0.1 eV, and is negative since it favours the minority spin.", "The magnetic order is undecided, since the lowest states are too close to rank with confidence. One of them has opposed spins and no net moment, and the values are for another.", "No state is clearly lower than this one, of those found from seven collinear starts. The list's distances and energies, per Ni, are from rougher runs with fewer k-points, on the structure relaxed from parallel spins. With the two compared states relaxed and with the full k-points, the best other state lies 0.2 meV per Ni lower. That is so slight that parallel spins are shown by convention. The list leaves out further states, from +63 up."]}}